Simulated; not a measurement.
{"property": "capture of carriers at a defect's level", "host": "monoclinic HfO₂", "formula": "HfO2", "space_group": "P2_1/c", "defect": "Ca on a site of Hf next to Mg on a site of Hf", "symbol": "Ca_Hf–Mg_Hf", "level": "(0/-1)", "method": "Every value is calculated by DFT, and not measured, in our plane-wave PAW DFT code. Each is under its method's name: the screened hybrid HSE06; DD-r²SCAN, which is r²SCAN with a share of 1/ε∞ = 0.22 of unscreened exact exchange; the middle-range hybrid HISS; or plain r²SCAN, whose gap is too narrow. The cell has 144 sites, on r²SCAN's lattice, with one mean-value k-point and smooth cutoffs centred on 510 eV (HSE06 and HISS) and 540 eV (DD-r²SCAN and r²SCAN). Each charge's start came from a search of many sites, shapes and spins in r²SCAN and HSE06, on an earlier build. HSE06 relaxed those starts. To find two states that a downhill path joins, one charge's structure is then given the other charge and relaxed. Each method relaxed both states at those spins, and followed each along the line through the minima, with closed shells kept unpolarised. Lower electronic states were searched for at both minima's structures, and not at the other points. The points take a looser SCF tolerance than the default, which moved a test's energy by under 0.2 meV. Where the carrier leaves its orbital on the defect, the difference of the two curves is extended as a straight line. Levels have Kumagai and Oba's correction (Phys. Rev. B 89, 195205), and count from that method's own band edges. The ions beyond the cell are added, as a second vibration that a point charge displaces, to the relaxation energies, Huang–Rhys factors, light, barriers and cross-sections. Cross-sections follow Alkauskas, Yan and Van de Walle (Phys. Rev. B 90, 075202), on each method's anharmonic curves. All take HSE06's electron–phonon coupling with the bands within 26 meV of the edge, uncorrected for the cell's charge, and a point charge's Sommerfeld factor at HSE06's harmonic mean mass. That analysis is by our own code. There is no spin–orbit coupling, dispersion term, vibrational entropy or narrowing of the gap by vibrations.", "lab_check": {"result": "This kind missed most of the marks that were set before it was compared with measurements. Only its levels passed. The figures are HSE06's, mostly for Si, Ge and GaN, and no gate oxide or silicon nitride was checked.", "levels": "Passed in HSE06 and DD-r²SCAN, and missed in the other two. 55 of 57 were found, and missed by 0.13 eV on average (10% of the gap), and by up to 0.67. DD-r²SCAN's missed by 0.13, HISS's by 0.18 and r²SCAN's by 0.28. Differences within a host missed by 0.14 eV, which is 90% of their mean size, though those over 0.2 eV had the right sign in 93% of pairs. The only three in oxides (Ga₂O₃ and ZnO) were all about 0.4 eV too shallow (34 to 71% of their depth). HSE06's gaps of GaN and AlN are 8% too narrow, and the other hybrids' 5 to 16% too wide. Oxides' gaps may be further off.", "relaxation_energies": "Missed. 20 were too large by 0.17 eV on average (53% of the measured mean), as an offset and not a factor, and the other hybrids' were larger still. In GaN about 0.07 eV of that comes from how the measured ones are defined. Changes within a host were good to 28%, and those over 0.1 eV had the right sign in 96% of pairs. Ten phonon energies were 37% too low, largely as they leave out the ions beyond the cell.", "light": "Missed. All 16 energies were too low, by 0.45 eV on average (17%; DD-r²SCAN's missed by 12% and HISS's by 11%) and by up to 1.3 in ZnO, though changes over 0.2 eV within a host all had the right sign. Ten widths in GaN were within 11% on average, but their order was unreliable.", "cross_sections": "Missed badly. 30 of 44 got a value. The 16 that release under three times their relaxation energy were off by a median factor of 10, and by up to 10⁵. The other 14 were off by a median factor of about 6,000, and by up to 10¹⁰ or more, nearly all too low, as were all 7 at attractive centres.", "barriers": "Missed. The cross-sections' own had a value for only 11, which missed by 0.02 eV on average, or as much as their size. Of the 16 classical barriers on the curves, 8 were under 0.1 eV, and the rest were 0.12 to 2.3 eV. So a high barrier or a small cross-section here doesn't show that the real capture is slow."}, "known_error": "A random sample, of 69 levels of 25 defects, was repeated in HSE06 in a cell about twice as large, at one k-point. In gaps over 2 eV the levels moved by 0.3% of the gap on average, the relaxation energies by 1.5% of their mean and the barriers by 5% of theirs. In narrower gaps those were 1.3%, 7% and 27%, the last mostly in a few cases. Cross-sections typically moved under twofold, but at worst by over 10⁵ (in Ge). By the later, fuller set of those repeats, about one in nine distances between the minima, and one in seven Huang–Rhys factors, moved by 10% or more. Searching 26 crossings in all coordinates changed their barriers by about 20% of their mean, and lowered 5 by over 0.1 eV. In a small cell, VASP's HSE06 repeated 172 sums of the two relaxation energies to 0.3% of their mean in the wider gaps, and to 0.5% in the narrower. In one more it ended in another electronic state, and was 55% higher. A barrier that rests on an extended curve is rough. Searching 61 defects again, with three times the random moves, found a lower state at 7 of their 183 stable charges (4%).", "definitions": "Q is the mass-weighted distance along the straight line from the higher charge's minimum (x = 0) to the lower's (x = 1). A charge's relaxation energy is its energy at the other's structure above its own minimum. Its phonon energy is from the cell's curvature along Q about that minimum, and its Huang–Rhys factor counts the phonons in its relaxation. A barrier on the curves is the least classical energy at which the two states meet, with the carrier at its band's edge. Tunnelling or a crossing off the line can make a real activation energy far lower, and a repulsive centre's field adds to it. Marcus's is (released − λ)²/4λ, for the mean relaxation energy λ, where the two are within twofold. A capture is inverted if it releases more than the final charge's relaxation energy. Light's energies are vertical ones, between the level and that band's edge. They're given where they lie in the gap and both charges keep the carrier on the defect, and don't show that it glows. A width is at half height, for a Gaussian. It takes one vibration along the line for all those in the cell, and so is narrower than they would give wherever soft and stiff ones both take part. A cross-section is for direct capture by many phonons alone, into one final structure, and is the coefficient over √(3kT/m), with the density-of-states mass. It leaves out capture through excited or hydrogen-like states, other vibrations, Auger capture and light, so a real one can be far larger. The carrier is taken to be in its band, though many oxides trap holes by themselves. A host's atom between the sites, with an empty site beside it, has sometimes just swung aside by about 1 Å, with its bonds whole. A small v is a vacancy.", "notes_with_values_in_HSE06_unless_they_name_another_method": ["In this host HSE06 traps a hole with no defect, about 0.11 eV from its band's edge. So a defect binds one only by as much as its level is deeper than that.", "Some of these results are doubtful; see the notes after them."], "band_gap_eV": {"HSE06": 5.72, "DD-r²SCAN": 6.58, "HISS": 6.58, "r²SCAN": 4.59}, "level_above_valence_band_eV": {"HSE06": 1.93, "DD-r²SCAN": 2.22, "HISS": 2.5, "r²SCAN": 1.01}, "distance_between_the_minima_u½Å": {"HSE06": 8.46, "DD-r²SCAN": 8.49, "HISS": 8.4, "r²SCAN": 8.59}, "longest_move_of_an_atom_Å": {"HSE06": 1.07, "DD-r²SCAN": 1.08, "HISS": 1.09, "r²SCAN": 1.15}, "part_of_each_relaxation_energy_from_ions_beyond_the_cell_eV": 0.28, "states": [{"charge": 0, "net_spin_μB": 0, "structure_in_HSE06": "One O lies between the sites, with 2 O at 1.39 to 1.40 Å, 1 Mg at 1.98 Å and 1 Ca at 2.55 Å. One Mg lies 0.81 Å from a 7-fold site of Hf, with 5 O at 1.93 to 2.01 Å. One Ca lies on a 7-fold site of Hf, with 7 O at 2.18 to 2.55 Å. A 3-fold site of O is empty, 1.75 Å from the O, 2.72 Å from the Mg and 2.23 Å from the Ca.", "relaxation_is_a_rough_one_from_an_extended_curve_in": "r²SCAN", "relaxation_energy_eV": {"HSE06": 2.52, "DD-r²SCAN": 2.64, "HISS": 3.19, "r²SCAN": 1.59}, "phonon_energy_meV": {"HSE06": 52, "DD-r²SCAN": 52, "HISS": 58, "r²SCAN": 44}, "Huang_Rhys_factor": {"HSE06": 47.0, "DD-r²SCAN": 49.0, "HISS": 53.0, "r²SCAN": 33.0}}, {"charge": -1, "net_spin_μB": 1, "structure_in_HSE06": "One O lies between the sites, with 1 O at 1.30 Å, 1 Mg at 1.92 Å and 1 Ca at 2.20 Å. One Mg lies 0.50 Å from a 7-fold site of Hf, with 5 O at 1.92 to 2.08 Å. One Ca lies on a 7-fold site of Hf, with 7 O at 2.18 to 2.34 Å. A 3-fold site of O is empty, 1.49 Å from the O, 2.49 Å from the Mg and 2.36 Å from the Ca.", "relaxation_is_a_rough_one_from_an_extended_curve_in": "HSE06, DD-r²SCAN, HISS and r²SCAN", "relaxation_energy_eV": {"HSE06": 4.54, "DD-r²SCAN": 4.72, "HISS": 5.1, "r²SCAN": 4.02}, "phonon_energy_meV": {"HSE06": 27, "DD-r²SCAN": 27, "HISS": 28, "r²SCAN": 25}, "Huang_Rhys_factor": {"HSE06": 160.0, "DD-r²SCAN": 170.0, "HISS": 170.0, "r²SCAN": 150.0}}], "electron_capture": {"reaction": "Ca_Hf–Mg_Hf(0) + e⁻ → Ca_Hf–Mg_Hf(-1)", "centre": "neutral", "energy_released_eV": {"HSE06": 3.79, "DD-r²SCAN": 4.36, "HISS": 4.08, "r²SCAN": 3.57}, "barrier_rests_on_an_extended_curve_in": "HSE06, DD-r²SCAN, HISS and r²SCAN", "barrier_on_the_curves_eV": {"HSE06": 0.05, "DD-r²SCAN": 0.01, "HISS": 0.08, "r²SCAN": 0.02}, "Marcus's_barrier_eV": {"HSE06": 0.0, "DD-r²SCAN": 0.03, "HISS": 0.0}, "no_cross_section": "No usable electron–phonon coupling was obtained."}, "hole_capture": {"reaction": "Ca_Hf–Mg_Hf(-1) + h⁺ → Ca_Hf–Mg_Hf(0)", "centre": "attractive", "energy_released_eV": {"HSE06": 1.93, "DD-r²SCAN": 2.22, "HISS": 2.5, "r²SCAN": 1.01}, "barrier_rests_on_an_extended_curve_in": "r²SCAN", "Marcus's_barrier_eV": {"HSE06": 0.18, "DD-r²SCAN": 0.15, "HISS": 0.16}, "no_cross_section": "No usable electron–phonon coupling was obtained."}, "agreement_between_methods": {"the_level_lies": {"in the gap's lower half": "HSE06, DD-r²SCAN, HISS and r²SCAN"}, "the_lower_barrier_on_the_curves_is": {"the electron's": "HSE06, DD-r²SCAN, HISS and r²SCAN"}, "the_electron's_capture_is": {"not inverted": "HSE06, DD-r²SCAN, HISS and r²SCAN"}, "the_hole's_capture_is": {"not inverted": "HSE06, DD-r²SCAN, HISS and r²SCAN"}, "range_of_λ_among_the_hybrids_as_percent_of_its_mean": 16}, "atoms_in_HSE06": {"orbital_that_takes_the_carrier": "By Löwdin's projections at x = 0.44 and one k-point, which can make like atoms differ, it has 36% on O1 (mostly p), 34% on O2 (mostly p) and 14% on O3 (mostly p), and 2% on the half of the atoms that is furthest from the defect.", "bonds_and_near_distances_that_change_most_Å_from_0_to_-1": ["O2–O1 1.393 → 2.511", "O2–Mg1 2.730 → 2.077", "O7–Mg1 2.008 → 2.519", "O1–Ca1 2.550 → 2.201", "Hf4–O2 2.277 → 2.078", "Hf2–O12 2.178 → 2.348"], "columns": "atom | place at x = 0, in Å from the defect's middle | move to x = 1, in Å | moments at x = 0 and 1, in μB | Bader charges likewise", "nearest_atoms": ["Mg1 | 1.90 -0.12 0.79 | -0.42 -0.29 0.20 | 0.00 0.01 | 1.74 1.75", "Ca1 | -1.35 0.07 -1.56 | -0.23 0.11 -0.09 | 0.00 0.01 | 1.60 1.56", "O1 | 0.08 -0.78 0.37 | 0.14 0.70 -0.80 | 0.00 0.52 | -0.25 -0.39", "O2 | -0.29 -1.62 1.42 | 0.25 -0.14 0.00 | 0.00 0.03 | -0.68 -1.40", "O3 | 0.08 -1.53 -0.81 | 0.30 0.74 -0.68 | 0.00 0.37 | -0.66 -0.47", "O4 | 1.87 1.27 2.13 | -0.06 -0.07 -0.01 | 0.00 0.00 | -1.45 -1.46", "O5 | 2.74 -1.43 -0.41 | -0.09 0.00 0.07 | 0.00 0.00 | -1.46 -1.46", "O6 | 2.27 -1.33 2.33 | 0.10 -0.06 0.10 | 0.00 0.00 | -1.46 -1.46", "O7 | 2.25 1.33 -0.56 | 0.05 0.07 0.00 | 0.00 0.02 | -1.46 -1.39", "O8 | -0.13 1.75 -2.20 | -0.08 0.09 -0.02 | 0.00 0.01 | -1.37 -1.35", "O9 | -2.11 -1.40 -3.01 | -0.01 -0.01 -0.04 | 0.00 0.00 | -1.40 -1.40", "Hf1 | -1.94 2.48 1.20 | -0.01 0.01 -0.01 | 0.00 0.00 | 2.73 2.73", "O10 | -2.79 1.35 -0.34 | -0.10 0.05 0.00 | 0.00 0.00 | -1.43 -1.43", "O11 | -2.56 1.28 -3.19 | -0.07 0.04 -0.06 | 0.00 0.00 | -1.41 -1.41", "Hf2 | -1.94 -2.93 1.06 | 0.21 0.12 0.06 | 0.00 0.00 | 2.75 2.75", "Hf3 | 1.63 -2.50 -1.95 | 0.02 -0.02 -0.01 | 0.00 0.01 | 2.77 2.76", "Hf4 | 0.72 -2.40 3.31 | -0.05 0.01 -0.04 | 0.00 0.00 | 2.78 2.76", "O12 | -2.96 -3.96 -0.56 | 0.03 0.02 0.01 | 0.00 0.00 | -1.41 -1.41"]}, "curves_in_HSE06": {"columns": "x | Q in u½Å | the cell's energy in eV above its own minimum, of Ca_Hf–Mg_Hf(0) | of Ca_Hf–Mg_Hf(-1). Brackets mark a point that the curve leaves out, as one charge's electrons are changing their state there or before it, and a dash one that wasn't obtained.", "points": ["-0.27 | -2.30 | 2.654 | –", "-0.21 | -1.81 | 1.445 | –", "-0.15 | -1.28 | 0.632 | (4.584)", "-0.10 | -0.84 | 0.244 | (4.181)", "0.00 | 0.00 | 0.000 | (3.822)", "0.11 | 0.94 | 0.197 | 2.975", "0.22 | 1.88 | 0.624 | 1.981", "0.33 | 2.82 | 1.104 | 1.344", "0.44 | 3.76 | 1.529 | 0.963", "0.56 | 4.70 | 1.845 | 0.703", "0.67 | 5.64 | 2.039 | 0.472", "0.78 | 6.58 | 2.133 | 0.248", "0.89 | 7.52 | 2.178 | 0.071", "1.00 | 8.46 | 2.236 | 0.000", "1.16 | 9.82 | 2.466 | 0.184", "1.29 | 10.88 | 2.848 | 0.620", "1.42 | 12.02 | (3.485) | 1.417", "1.56 | 13.17 | (4.360) | 2.619"]}, "host_crystal": {"primitive_cell_Å": ["5.1136 0.0000 -0.0068", "0.0000 5.1816 0.0000", "-0.8647 0.0000 5.2237"], "supercell_matrix": [[-1, 2, -1], [1, 2, 1], [2, -1, -1]], "nearest_image_Å": 12.4, "means_over_directions_in_r²SCAN": {"optical_permittivity": 4.55, "static_permittivity": 17.6, "mean_longitudinal_optical_phonon_meV": 83}, "masses_of_one_band_and_valley_in_HSE06": {"electron": {"density_of_states": 1.6, "harmonic_mean": 1.3}, "hole": {"density_of_states": 3.1, "harmonic_mean": 2.7}}}, "notes_on_the_results": {"notes_with_values_in_HSE06_unless_they_name_another_method": ["At the other charge's structure Ca_Hf–Mg_Hf(0) has a lower electronic state than the one whose values are given: by 0.45 eV in HSE06 (net spin 0 μB), 0.55 eV in DD-r²SCAN (net spin 0 μB) and 0.64 eV in HISS (net spin 2 μB).", "This Ca_Hf–Mg_Hf(-1) lies 0.51 eV above the lowest that was found at that charge, and so is metastable. The level between the two charges' lowest states is at 1.43 eV from the valence band's edge.", "Ca_Hf–Mg_Hf(-1) is never the lowest charge (a negative U), by at least 0.06 eV: 0 and -2 are equal at 1.37 eV from the valence band's edge.", "In HSE06, DD-r²SCAN, HISS and r²SCAN an atom moves by over 0.6 Å, so one straight vibration describes the change only roughly."]}, "run_times": ["HSE06 relaxation and search for lower electronic states in our DFT code, 4 runs (144 atoms): 35 to 129 s each on one H100.", "HSE06 in our DFT code: both charges' relaxations, the points of both curves, and the searches for lower electronic states (144 atoms): 353 s on one H100.", "HSE06 relaxation of the perfect supercell, and band edges in the primitive cell, in our DFT code (144 atoms): 19 s on one H200.", "HSE06 electron–phonon couplings with the band edges in our DFT code (144 atoms): 65 s on one H100.", "DD-r²SCAN in our DFT code: both charges' relaxations, the points of both curves, and the searches for lower electronic states (144 atoms): 413 s on one H100.", "DD-r²SCAN relaxation of the perfect supercell, and band edges in the primitive cell, in our DFT code (144 atoms): 17 s on one H200.", "HISS in our DFT code: both charges' relaxations, the points of both curves, and the searches for lower electronic states (144 atoms): 470 s on one H100.", "HISS relaxation of the perfect supercell, and band edges in the primitive cell, in our DFT code (144 atoms): 49 s on one H200.", "r²SCAN in our DFT code: both charges' relaxations, the points of both curves, and the searches for lower electronic states (144 atoms): 1,779 s on 32 vCPUs (AMD EPYC 9755).", "r²SCAN relaxation of the perfect supercell, and band edges in the primitive cell, in our DFT code (144 atoms): 20 s on 32 vCPUs (AMD EPYC)."]}